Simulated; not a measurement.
{"property": "the formation energy and dipole of a step, from a vicinal face", "crystal": "TiN, in the rock salt structure", "terrace": "(100)", "step": "the step along [011]", "vicinal_face": "(3 -1 1)", "PBEsol_sizes_ang": {"terraces' width": 4.47, "step's period": 2.98, "step's height": 2.11}, "series": ["The step along [011] on TiN(100), by the terraces' width", "The step along [011] between (100) terraces, on the (3 -1 1) faces of rock salt crystals, by the crystal"], "method": "Plane-wave PAW DFT in VASP 6.6.1, in r²SCAN+rVV10, PBEsol, RPBE and LDA, with the datasets N and Ti_pv (made for PBE), a cutoff of 500 eV and 0.3 eV of first-order Methfessel–Paxton smearing, from which the energies are extrapolated to none. In rVV10, b is 11.95. PBEsol relaxed the atoms, keeping their symmetry, until no force passed 0.007 eV/Å, with rough real-space projectors and 55 k-points in the whole zone. Each method's energy is a single point on that structure, stretched to the method's own bulk lattice, on 264 k-points in PBEsol and as dense a mesh in the others. Each slab's energy includes a small correction for the truncation of its Ewald sum. The runs have no spin. There is no spin–orbit, zero-point or thermal term. No reconstruction was tried, though some real faces and edges have one.", "definitions": "A vicinal face is a regular staircase of terraces and steps, each one layer high. The step's energy is the face's energy less that of its terraces, for each period or length of step, so it includes the steps' interaction at this spacing. The terraces' part is read from a straight line through the energies of relaxed flat slabs of 4 to 12 layers, whose single points have 1444 k-points, at as many Ti atoms for the area projected on the terrace. That fit, and the mean that gives the terrace's work function, weight the thicker slabs more. The edge can end at different rows of atoms, and 2 such endings are given, from the lowest in PBEsol up. No edge with partly filled rows or swapped atoms was tried. An edge with more or less N has an energy that depends on the chemical potentials. It's given midway between the limits that the pure elements set at 0 K (with N as N₂ gas), and at each limit, though other compounds may narrow that range. The dipole is the fall in the work function from the flat terrace's, times the face's area for each period of step and the vacuum's permittivity, and is positive with its positive end outward. Each slab was cut from the bulk crystal with a centre of inversion, so that its two faces are alike, and no atom is held. Lengths are in Å, and atoms are listed from the outermost in. Neighbours are those within 2.53 Å as cut. An atom's move and the mean change in its distances to them are from the slab as cut. Its d centre is the mean energy of its filled d states, relative to the Fermi level.", "known_errors": "This method missed our check against 13 measured step energies, some of which are free energies at high temperature. r²SCAN+rVV10's median error was 17% (PBEsol 11%, LDA 14%, RPBE 41%), within our mark of 20%, but only 61% of clearly different pairs came in the right order, where we asked for 80%. Its eight values on Cu, Ag, Pt and Pb were all within 20%, and two on TiN(100) within 31%. On Nb(110) it was five times the measured value, whose surface probably held oxygen. Its dipoles were 28% under the measured one on Cu(111), and 76% under on Pt(111). In PBEsol tests, steps' energies on Cu(111), Cu(100), Ru(0001), Mo(110) and Ir(111) stayed within ±1.5% in slabs 16 to 24 Å thick. Al's were up to 17% higher at 18 Å than at 24 Å with a denser k-mesh and wider smearing, and their dipoles were up to 3.5 times as large, or of the other sign. From 24 to 36 Å, four of Al's then stayed within ±3%, though their dipoles still moved by 10 to 28%. One on Ir(110) varied by ±9% from 18 to 30 Å, one on Pb(100) by ±10% from 18 to 24 Å, and one on Pb(111) by ±13% from 18 to 36 Å. On wide terraces of Cu and Ag, a k-mesh 1.7 times as dense each way moved them by 1 to 3%. Relaxing in each method moved those on Cu, Ru, Mo and TiN(100) by at most 0.5%. None of 13 steps found a lower structure when shaken in a cell twice as long.", "endings": [{"ending": "the first, in which the atom with fewest neighbours is N, with 3, and each period has 0.5 more N atoms than the crystal and its terraces would have", "step_energy_meV_per_period": {"r²SCAN+rVV10": 954, "PBEsol": 1176, "RPBE": 961, "LDA": 1254}, "step_energy_meV_per_ang": {"r²SCAN+rVV10": 318.5, "PBEsol": 395.0, "RPBE": 317.6, "LDA": 424.2}, "agreement": "The methods agree on its sign, and their range is 28% of their mean.", "step_energy_at_the_Ti-rich_limit_meV_per_period": {"r²SCAN+rVV10": 1976, "PBEsol": 2148, "RPBE": 1728, "LDA": 2343}, "step_energy_at_the_N-rich_limit_meV_per_period": {"r²SCAN+rVV10": -69, "PBEsol": 204, "RPBE": 194, "LDA": 165}, "changes_in_PBEsol's_energy_per_period_in_numerical_checks": {"a slab about 13 Å thick in place of 18": "+2 meV (0%)", "a k-mesh about 1.25 times as coarse each way": "+0 meV (0%)", "the two flat slabs of the nearest thicknesses in place of the line through all": "+9 meV (1%)"}, "trial_with_spin": "In r²SCAN+rVV10, on the relaxation's k-mesh and begun with 1 μB on each transition-metal atom, the thinner slab kept no moment over 0.05 μB.", "vicinal_face's_surface_energy_J_per_m2": {"r²SCAN+rVV10": 2.66, "PBEsol": 2.65, "RPBE": 1.959, "LDA": 2.929}, "vicinal_face's_work_function_eV": {"r²SCAN+rVV10": 4.51, "PBEsol": 4.52, "RPBE": 4.34, "LDA": 4.8}, "step_dipole_debye_per_period": {"r²SCAN+rVV10": -0.633, "PBEsol": -0.598, "RPBE": -0.629, "LDA": -0.584}, "change_in_PBEsol's_dipole_on_the_thinner_slab": "-0.010 debye (2%)", "in_PBEsol": {"missing_neighbours_per_period_beyond_the_terraces'": 2.0, "fall_in_the_step's_energy_by_relaxation_meV_per_period": 654, "slab": {"face": "(3 -1 1)", "atoms": {"N": 13, "Ti": 12}, "thickness_in_the_terrace's_layers": 8.0, "cell_ang": [[2.978, 0.0, 0.0], [1.489, 4.938, 0.0], [0.0, 0.0, 27.2]], "upper_face's_atoms_that_lack_neighbours": ["N at 2.98 1.15 21.03; 3 neighbours; moved by +0.00 -0.20 -0.19; bonds -8.8%", "Ti at 1.49 0.07 20.48; 5 neighbours; moved by +0.00 +0.07 -0.10; bonds -4.2%; d centre -3.79 eV", "N at 1.49 3.58 19.91; 5 neighbours; moved by +0.00 -0.01 -0.04; bonds -0.4%"]}}}, {"ending": "the second, in which the atom with fewest neighbours is Ti, with 3, and each period has 0.5 fewer N atoms than the crystal and its terraces would have", "step_energy_meV_per_period": {"r²SCAN+rVV10": 1568, "PBEsol": 1464, "RPBE": 1281, "LDA": 1556}, "step_energy_meV_per_ang": {"r²SCAN+rVV10": 523.8, "PBEsol": 491.6, "RPBE": 423.4, "LDA": 526.4}, "agreement": "The methods agree on its sign, and their range is 20% of their mean.", "step_energy_at_the_Ti-rich_limit_meV_per_period": {"r²SCAN+rVV10": 546, "PBEsol": 492, "RPBE": 514, "LDA": 467}, "step_energy_at_the_N-rich_limit_meV_per_period": {"r²SCAN+rVV10": 2591, "PBEsol": 2436, "RPBE": 2049, "LDA": 2645}, "changes_in_PBEsol's_energy_per_period_in_numerical_checks": {"a slab about 13 Å thick in place of 18": "-36 meV (2%)", "a k-mesh about 1.25 times as coarse each way": "+0 meV (0%)", "the two flat slabs of the nearest thicknesses in place of the line through all": "+8 meV (1%)"}, "trial_with_spin": "In r²SCAN+rVV10, on the relaxation's k-mesh and begun with 1 μB on each transition-metal atom, the thinner slab kept up to 0.44 μB on an atom, and changed in energy by -29 meV for each period of step, with its terrace and all that lies beneath.", "vicinal_face's_surface_energy_J_per_m2": {"r²SCAN+rVV10": 3.322, "PBEsol": 2.963, "RPBE": 2.296, "LDA": 3.263}, "vicinal_face's_work_function_eV": {"r²SCAN+rVV10": 3.5, "PBEsol": 3.37, "RPBE": 3.22, "LDA": 3.58}, "step_dipole_debye_per_period": {"r²SCAN+rVV10": -0.234, "PBEsol": -0.149, "RPBE": -0.178, "LDA": -0.113}, "change_in_PBEsol's_dipole_on_the_thinner_slab": "-0.001 debye (1%)", "in_PBEsol": {"missing_neighbours_per_period_beyond_the_terraces'": 2.0, "fall_in_the_step's_energy_by_relaxation_meV_per_period": 180, "slab": {"face": "(3 -1 1)", "atoms": {"Ti": 13, "N": 12}, "thickness_in_the_terrace's_layers": 8.7, "cell_ang": [[2.978, 0.0, 0.0], [1.489, 4.938, 0.0], [0.0, 0.0, 27.2]], "upper_face's_atoms_that_lack_neighbours": ["Ti at 1.49 1.26 21.03; 3 neighbours; moved by +0.00 -0.08 -0.19; bonds -6.1%; d centre -2.72 eV", "N at 0.00 0.00 20.66; 5 neighbours; moved by +0.00 +0.00 +0.08; bonds -1.7%", "Ti at 2.98 3.68 19.91; 5 neighbours; moved by +0.00 +0.09 -0.03; bonds -0.3%; d centre -3.11 eV"]}}}], "terrace's_surface_energy_J_per_m2": {"r²SCAN+rVV10": 1.805, "PBEsol": 1.512, "RPBE": 1.045, "LDA": 1.706}, "terrace's_work_function_eV": {"r²SCAN+rVV10": 2.9, "PBEsol": 2.99, "RPBE": 2.78, "LDA": 3.29}, "crystal's_formation_energy_eV_per_formula_unit": {"r²SCAN+rVV10": -4.09, "PBEsol": -3.89, "RPBE": -3.07, "LDA": -4.36}, "bulk_lattices_ang": {"r²SCAN+rVV10": {"a": 4.235}, "PBEsol": {"a": 4.211}, "RPBE": {"a": 4.28}, "LDA": {"a": 4.181}}, "doubts": ["Some of these results are doubtful; see the notes after them."], "notes_on_the_results": {"doubts": ["Of the second ending: In r²SCAN+rVV10, spin lowers the thinner slab by 29 meV for each period of step, so that method's values, which are without spin, aren't of its lowest state. The other methods weren't tried with spin."]}, "run_times": ["r²SCAN+rVV10 fit of a bulk lattice, in VASP, 2 runs (2 atoms): 189 to 1,588 s each on 16 vCPUs (AMD EPYC).", "PBEsol fit of a bulk lattice, in VASP, 2 runs (2 atoms): 48 to 453 s each on 16 vCPUs (AMD EPYC).", "RPBE fit of a bulk lattice, in VASP, 2 runs (2 atoms): 60 to 341 s each on 16 vCPUs (AMD EPYC).", "LDA fit of a bulk lattice, in VASP, 2 runs (2 atoms): 68 to 409 s each on 16 vCPUs (AMD EPYC).", "PBEsol relaxation of a slab, in VASP, 13 runs (8 to 25 atoms): 217 to 1,966 s each on 16 vCPUs (AMD EPYC).", "r²SCAN+rVV10 single point of a slab, in VASP, 14 runs (8 to 25 atoms): 227 to 3,636 s each on 16 vCPUs (AMD EPYC).", "r²SCAN+rVV10 fit of a bond length, in VASP (2 atoms): 509 s on 16 vCPUs (AMD EPYC).", "PBEsol single point of a slab, in VASP, 15 runs (8 to 25 atoms): 178 to 1,937 s each on 16 vCPUs (AMD EPYC).", "PBEsol fit of a bond length, in VASP (2 atoms): 61 s on 16 vCPUs (AMD EPYC).", "RPBE single point of a slab, in VASP, 11 runs (8 to 25 atoms): 150 to 1,679 s each on 16 vCPUs (AMD EPYC, Intel Xeon).", "RPBE fit of a bond length, in VASP (2 atoms): 78 s on 16 vCPUs (AMD EPYC).", "LDA single point of a slab, in VASP, 11 runs (8 to 25 atoms): 160 to 1,466 s each on 16 vCPUs (AMD EPYC, Intel Xeon).", "LDA fit of a bond length, in VASP (2 atoms): 56 s on 16 vCPUs (AMD EPYC)."]}